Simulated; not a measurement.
{"property": "core-level binding energies and their shifts (XPS)", "surface": "amorphous InGaZnO₄ with 6.9 OH per nm²", "species": "What this step leaves on the surface.", "step": "Co-reactant's ligand exchange, on amorphous InGaZnO₄ with 6.9 OH per nm²: first MgCp₂ binds at O–H and loses Cp as CpH; and in this step H₂O replaces the grafted group's Cp with OH, releasing CpH", "equation": "O–Mg(C₅H₅)* + H₂O → O–Mg(OH)* + CpH", "notation": "A star marks what is bound to the surface. The atoms before a grafted atom count the surface's hydrogens that its ligands have taken, and it may be bonded to more. Cp is cyclopentadienyl.", "molecules": ["MgCp₂, bis(cyclopentadienyl)magnesium", "H₂O, water", "CpH, cyclopentadiene"], "structure_from": "r²SCAN+rVV10 in our DFT code relaxed it, after a search with a learned potential. In that functional the step's energy is -0.10 eV, where a negative one is downhill. That doesn't show that the step occurs, and the product may have lower forms.", "series": ["Core levels after a step on several surfaces: first MgCp₂ binds at X–H and loses Cp as CpH; and in this step H₂O replaces the grafted group's Cp with OH, releasing CpH, changing the surface", "Core levels after a step on amorphous InGaZnO₄ with 6.9 OH per nm²: first M(C₅H₅)₂ binds at O–H and loses Cp as CpH; and in this step H₂O replaces the grafted group's Cp with OH, releasing CpH, changing the central atom M"], "slab": "The slab was cut from a glass that the learned potential PET-MAD-S 1.6 quenched from the melt, and that r²SCAN+rVV10 relaxed to zero stress. Its lower part is held, and carries three split water molecules. That potential placed the water, and annealed the slab, and r²SCAN+rVV10 then chose among several forms. Here its cell has 56 O, 12 Zn, 12 In, 12 Ga, 14 H and Mg in all, on 1.16 nm², which makes 0.86 of the added species per nm². This is one patch of 1.2 nm² of one glass, whose sites differ from each other and from other patches'. The clean face is metastable, as a rearranged form of a slab of 105 atoms lies about 0.4 eV lower in r²SCAN+rVV10.", "definition": "A binding energy is the energy that takes one electron out of that atom's core shell, with the other electrons relaxed and the nuclei held, as in the main line of an X-ray photoelectron spectrum (XPS). It counts from the clean face's vacuum level, with the substrate's own lines held where they are on the clean face, as spectra are aligned in practice. A measured spectrum counts from the sample's Fermi level, and so lies several eV lower, so it's the distances between the lines here, the substrate's included, that compare with one. A shift is this line less the other, so that a positive one is a higher binding energy. Its initial-state part is the change in the depth of the shell's Kohn–Sham level without a hole, and its final-state part is the rest, which is negative where the hole is better screened. Satellites, multiplets and vibrations are left out.", "method": "Plane-wave PAW DFT in VASP 6.6.1, in r²SCAN, HSE06 and PBEsol, all on that one structure, with a cutoff of 450 eV, real-space projectors, Gaussian smearing of 0.05 eV, the Γ point, and the Coulomb kernel cut off across the vacuum. The PAW files are O, Zn, In_d, Ga_d, H and Mg_GW. Each energy is the difference of two self-consistent total energies, with and without the hole (ΔSCF). The hole is spherical and has no spin, and the rest of the core is frozen. The runs have no spin. The electron leaves the slab. Our own classical correction turns the thin slab, with a hole in every cell, into a thick solid with one hole. It treats the hole as a charge in a layered dielectric (after Komsa and Pasquarello, Phys. Rev. Lett. 110, 095505, 2013), whose permittivity is the slab's own answer to a field in r²SCAN. With a hole the bands' fillings are held, with few or no empty bands, so VASP's warnings of too few bands and of their order are expected. The energy is minimised until a step gains under 3 meV, or for at most 16 steps (twice, if those still gain over 30), in PBEsol from the ground state's orbitals, and then in each other functional from the last one's. That aims at the state which grows out of the ground state, though where the hole pulls an empty level down, electrons can drift into it. Charges are Bader's, from critic2, and count the hole's own. They're only a rough guide to a shift, since a hole makes its atom's basin swell, and the border between two atoms of one element moves easily. So a species' gain of Bader electrons overstates what the hole draws from the slab, most of all where its atom is bonded to the surface. A bond here is a distance within about 0.4 Å of the sum of two covalent radii.", "scale": "The calculation gives only differences, so each functional is made to match one measured line of each element, which no shift depends on: Mg 2p3/2 at 49.5 eV from the Fermi level in magnesium (as given by the X-Ray Data Booklet), with HSE06 made to match r²SCAN on MgCp2 gas instead; O 1s at 539.9 eV in H2O gas (as given by Ozaki et al., 2016); Zn 2p3/2 at 1021.8 eV from the Fermi level in zinc (as given by the X-Ray Data Booklet), with HSE06 made to match r²SCAN on ZnMe2 gas instead; Ga 2p3/2 at 1116.4 eV from the Fermi level in gallium (as given by the X-Ray Data Booklet), with HSE06 made to match r²SCAN on GaMe3 gas instead; In 3d5/2 at 443.9 eV from the Fermi level in indium (as given by the X-Ray Data Booklet), with HSE06 made to match r²SCAN on InMe3 gas instead. ", "known_errors": "Our lab check was on OH, water and small molecules on oxides, half of them on TiO₂. r²SCAN missed 14 measured shifts between two lines of one element in one sample by 0.30 eV on average, or 11% of their mean size (HSE06 by 0.31 eV and PBEsol by 0.29 eV), and by 1.1 at most, and had the right sign in 14 of the 14 of 0.2 eV or more. It missed 4 distances between lines of unlike elements by 0.34 eV on average, or 0.16% (HSE06 by 0.26 eV and PBEsol by 0.53 eV), and by 0.5 at most. That met our own marks. It had no case like this one, with such a species on this sort of substrate, so these values' errors may be larger. The scale of Mg, Zn, Ga and In is set in a metallic crystal, and carries over to other materials less well. On such scales r²SCAN's binding energies of gases were off from measurements by -0.1 to +0.1 eV for Sn, -1.2 to -0.3 eV for Ti, -1.1 to -0.3 eV for Cr, +0.3 to +0.4 eV for Fe and +0.2 to +0.9 eV for Co (at most 0.3%), and no other element was tested. A distance between such a line and another element's has that error too, and shifts between like compounds should be surer. On the molecules by which we chose the PAW files, r²SCAN's shifts differed on average from those of all-electron PySCF, whose whole core relaxes, by 0.29 eV for Mg (12%; 4 molecules; 0.07 eV in the final-state part alone), 0.03 eV for O (2%; 8 molecules; 0.05 eV in the final-state part alone), 0.14 eV for Zn (6%; 3 molecules; 0.29 eV in the final-state part alone), 0.04 eV for Ga (2%; 4 molecules; 0.29 eV in the final-state part alone) and 0.04 eV for In (2%; 3 molecules; 0.08 eV in the final-state part alone). In tests on a few insulators and semiconductors, a line moved by 0.03 eV on average and 0.16 at most with the holes twice as far apart, at the same coverage (21 holes, in PBEsol); by 0.03 eV on average and 0.10 at most with a thicker slab (9 holes, in PBEsol); by 0.01 eV on average and 0.08 at most with a finer k-mesh (15 holes, in PBEsol); by 0.03 eV on average and 0.13 at most with a cutoff of 600 eV and exact projectors (9 holes, in r²SCAN). Between our thin slabs of one compound, the distance of the substrate's own lines from each other varies by up to about 0.4 eV (0.7 in SrTiO₃). No shift of a surface species from a free molecule was checked against measurements, and such a one also has the error of the face's vacuum level. The lines are for this coverage, and include the field of the species in the other cells. In three PBEsol tests outside metals, a quarter of the coverage moved a line by 0.14 to 0.37 eV, or 14 to 27% of the species' change to the vacuum level. A line also depends on its structure: bonds 0.02 Å shorter moved one molecule's Hf 4f by 0.22 eV.", "not_calculated": "The lines of 4 further sorts of atom in or beside the species.", "substrate": {"about": "Its own lines are of a hole on one atom near the clean slab's middle, which is only 5 Å under its outermost atoms, moved by their initial-state shifts to the mean of that element's atoms there.", "binding_energy_eV": {"In 3d5/2": {"r²SCAN": 448.97, "HSE06": 449.05, "PBEsol": 448.82}, "Ga 2p3/2": {"r²SCAN": 1121.72, "HSE06": 1121.84, "PBEsol": 1121.49}, "Zn 2p3/2": {"r²SCAN": 1025.85, "HSE06": 1025.97, "PBEsol": 1025.75}, "O 1s": {"r²SCAN": 534.55, "HSE06": 534.54, "PBEsol": 534.64}}, "standard_deviation_of_those_atoms'_levels_in_r²SCAN_eV": {"In": 0.35, "Ga": 0.36, "Zn": 0.21, "O": 0.43}, "electronic_permittivity_in_the_slab's_middle_in_r²SCAN": 4.0, "change_of_the_vacuum_level_from_the_clean_face's_in_r²SCAN_eV": -0.22}, "lines": [{"line": "Mg 2p3/2", "atom": "Mg1", "which_is": "Mg in HMgO, bonded to O, and to 3 O of the surface", "atoms_like_it_with_itself": 1, "bond_lengths_ang": {"O": [1.99], "surface O": [2.0, 2.03, 2.15]}, "height_over_the_clean_face's_outermost_heavy_atom_ang": -0.5, "binding_energy_eV": {"r²SCAN": 55.68, "HSE06": 55.87, "PBEsol": 55.45}, "shifts": [{"from": "free MgCp2's Mg bonded to 10 C", "eV": {"r²SCAN": -0.98, "HSE06": -0.79, "PBEsol": -1.05}, "initial-state_part_in_r²SCAN_eV": -0.53, "final-state_part_in_r²SCAN_eV": -0.45}], "in_r²SCAN": {"bader_charge_without_and_with_the_hole_e": [1.7, 2.3], "species'_gain_of_bader_electrons_with_the_hole": 0.36, "correction_for_the_hole's_images_already_included_eV": 2.72}}, {"line": "O 1s", "atom": "O2", "which_is": "O in HMgO, bonded to H and Mg, and to Zn of the surface", "atoms_like_it_with_itself": 1, "bond_lengths_ang": {"H": [0.97], "Mg": [1.99], "surface Zn": [2.02]}, "height_over_the_clean_face's_outermost_heavy_atom_ang": 0.0, "binding_energy_eV": {"r²SCAN": 536.11, "HSE06": 536.09, "PBEsol": 536.1}, "shifts": [{"from": "the substrate's own line", "eV": {"r²SCAN": 1.56, "HSE06": 1.55, "PBEsol": 1.46}, "initial-state_part_in_r²SCAN_eV": -0.07, "final-state_part_in_r²SCAN_eV": 1.63}, {"from": "free H2O's O bonded to 2 H", "eV": {"r²SCAN": -3.79, "HSE06": -3.81, "PBEsol": -3.8}, "initial-state_part_in_r²SCAN_eV": -0.91, "final-state_part_in_r²SCAN_eV": -2.88}], "in_r²SCAN": {"bader_charge_without_and_with_the_hole_e": [-1.38, null], "species'_gain_of_bader_electrons_with_the_hole": 0.23, "correction_for_the_hole's_images_already_included_eV": 2.81}}, {"line": "O 1s", "atom": "O3", "which_is": "surface O bonded to H and Ga, and to Mg of the species", "atoms_like_it_with_itself": 1, "bond_lengths_ang": {"H": [0.96], "Ga": [1.91], "species Mg": [2.15]}, "hydrogen_bonds": ["accepted from O, 2.09 Å from the H"], "height_over_the_clean_face's_outermost_heavy_atom_ang": -0.8, "binding_energy_eV": {"r²SCAN": 537.5, "HSE06": 537.52, "PBEsol": 537.44}, "shifts": [{"from": "the substrate's own line", "eV": {"r²SCAN": 2.95, "HSE06": 2.98, "PBEsol": 2.8}, "initial-state_part_in_r²SCAN_eV": 1.36, "final-state_part_in_r²SCAN_eV": 1.59}], "in_r²SCAN": {"bader_charge_without_and_with_the_hole_e": [-1.32, -0.86], "correction_for_the_hole's_images_already_included_eV": 2.71}}, {"line": "Zn 2p3/2", "atom": "Zn4", "which_is": "surface Zn bonded to 3 O, and to O of the species", "atoms_like_it_with_itself": 1, "bond_lengths_ang": {"O": [1.92, 1.97, 2.0], "species O": [2.02]}, "height_over_the_clean_face's_outermost_heavy_atom_ang": -1.0, "binding_energy_eV": {"r²SCAN": 1025.75, "HSE06": 1025.88, "PBEsol": 1025.68}, "shifts": [{"from": "the substrate's own line", "eV": {"r²SCAN": -0.1, "HSE06": -0.1, "PBEsol": -0.06}, "initial-state_part_in_r²SCAN_eV": -0.56, "final-state_part_in_r²SCAN_eV": 0.46}], "in_r²SCAN": {"bader_charge_without_and_with_the_hole_e": [1.32, 1.92], "correction_for_the_hole's_images_already_included_eV": 2.67}}, {"line": "Ga 2p3/2", "atom": "Ga5", "which_is": "surface Ga bonded to 4 O", "atoms_like_it_with_itself": 1, "bond_lengths_ang": {"O": [1.87, 1.88, 1.88, 1.89]}, "height_over_the_clean_face's_outermost_heavy_atom_ang": -4.7, "binding_energy_eV": {"r²SCAN": 1121.5, "HSE06": 1121.63, "PBEsol": 1121.3}, "shifts": [{"from": "the substrate's own line", "eV": {"r²SCAN": -0.22, "HSE06": -0.21, "PBEsol": -0.19}, "initial-state_part_in_r²SCAN_eV": -0.31, "final-state_part_in_r²SCAN_eV": 0.09}], "in_r²SCAN": {"bader_charge_without_and_with_the_hole_e": [1.9, 2.26], "correction_for_the_hole's_images_already_included_eV": 2.41}}, {"line": "O 1s", "atom": "O6", "which_is": "surface O bonded to H and In, and to Mg of the species", "atoms_like_it_with_itself": 1, "bond_lengths_ang": {"H": [0.96], "In": [2.22], "species Mg": [2.0]}, "height_over_the_clean_face's_outermost_heavy_atom_ang": 0.1, "binding_energy_eV": {"r²SCAN": 536.22, "HSE06": 536.21, "PBEsol": 536.2}, "shifts": [{"from": "the substrate's own line", "eV": {"r²SCAN": 1.67, "HSE06": 1.67, "PBEsol": 1.56}, "initial-state_part_in_r²SCAN_eV": 0.11, "final-state_part_in_r²SCAN_eV": 1.56}], "in_r²SCAN": {"bader_charge_without_and_with_the_hole_e": [-1.44, -0.85], "correction_for_the_hole's_images_already_included_eV": 2.81}}], "agreement_of_the_functionals": {"shifts_whose_sign_they_agree_on": 6, "shifts_whose_sign_they_disagree_on": 0, "other_shifts_within_0.1_eV_of_zero_in_one_or_more": 1, "their_mean_span": "0.11 eV, or 7% of the shifts' mean size"}, "clean_face's_top_atoms'_binding_energies_in_r²SCAN_eV": ["O bonded to H, Ga and In, 2.7 Å deep: 535.99", "O bonded to H, Ga and In, 0.3 Å deep: 537.20", "Ga bonded to 4 O, 2.0 Å deep: 1121.90", "Ga bonded to 4 O, 2.5 Å deep: 1122.23", "Zn bonded to 4 O, 1.8 Å deep: 1026.25", "O bonded to H and Ga, 0.0 Å deep: 536.09", "O bonded to H and Ga, 0.4 Å deep: 536.46", "O bonded to H and 2 Zn, 1.8 Å deep: 536.45", "O bonded to H, In and Zn, 0.5 Å deep: 535.83", "Ga bonded to 5 O, 1.8 Å deep: 1122.26"], "structure": {"about": "In Å, with z along the outward normal. The atoms with lines are numbered, and the rest of the species and the slab's nearest atoms follow.", "cell_ang": [[10.829, 0.0, 0.0], [0.318, 10.751, 0.0], [0.0, 0.0, 23.0]], "atoms": ["Mg1 0.00 0.00 0.00", "O2 1.91 0.25 0.50", "O3 0.40 -2.09 -0.26", "Zn4 3.52 -0.43 -0.52", "Ga5 -1.85 -0.14 -4.22", "O6 -1.90 -0.09 0.61", "H 2.10 1.16 0.72", "H 0.50 -2.49 0.61", "H -2.46 -0.80 0.94", "O -3.28 0.97 -4.68", "O -1.11 -0.44 -5.92", "O -2.16 -1.93 -3.71", "O -0.35 0.30 -3.15", "Ga 1.73 -2.82 -1.43", "O 4.61 0.83 -1.47", "O 4.58 -1.83 0.37", "O 2.57 -1.34 -2.03", "O -0.73 1.76 -0.70", "H -1.51 -2.89 -0.60", "In -2.78 1.38 -0.79", "H 4.30 -1.99 1.27", "O -3.44 -0.11 -2.01", "O 2.62 3.86 0.49", "O -2.11 -3.28 -1.25", "O 1.82 1.69 -2.19", "O 0.86 -3.71 -2.79", "Ga 3.57 2.20 -2.07", "Ga -0.03 1.99 -2.34", "H 1.75 4.23 0.66", "O 2.89 -4.06 -0.80", "Zn -3.37 -1.98 -2.05"]}, "run_times": ["the ground state of a slab in VASP, in PBEsol and then r²SCAN and then HSE06, with its answer to a field (107 atoms): 1,455 s on 16 vCPUs (AMD EPYC).", "a core hole of a slab in VASP, in PBEsol and then r²SCAN and then HSE06, 6 runs (107 atoms): 816 to 1,244 s each on 16 vCPUs (AMD EPYC, Intel Xeon)."]}